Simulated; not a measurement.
{"material": "amorphous C₅₉B₄₁ at 2.167 g/cm³", "family": "covalent amorphous films", "design": {"base": "B", "second": "C", "second_percent": 59, "third": null, "third_percent": 0, "fourth": null, "fourth_percent": 0, "packing": 72}, "nominal_atomic_percent": {"B": 41.0, "C": 59.0}, "method": "One cell of this glass, which learned potentials quenched from the melt and DFT then relaxed. One cell's values scatter about the glass's. Springs hindered gas molecules from forming while it was hot, and where there is Si they also hinder any O from bonding to C or H. The density is an input. So fast a quench leaves far more dangling bonds than a real film has, and the composition may really crystallise or unmix. VASP then calculated the cells in r²SCAN+rVV10 at one k-point, without spin. A cell counts as relaxed if no force is over 0.15 eV/Å. A learned potential proposes how the ions follow a strain or a field, and directions in which it slides are pinned. That can leave one cell's modulus a fifth too high. The moduli are Voigt's averages, an upper bound. Neighbours are counted within 0.4 Å of the sum of their covalent radii but not across four-membered rings, and their means are over the atoms other than hydrogen. The mean bond length averages each kind of bond's median, and leaves out bonds to hydrogen. The formation energy is from the elements' crystals and molecules, whose runs had their own cutoff and k-meshes, with no correction. The electrons' responses are plain r²SCAN's. The spectrum is of independent electrons on a finer mesh, with the empty bands raised by HSE06's shift. The index is at 633 nm, from ε∞ in a finite field, with that spectrum's dispersion. A defect's absorption can pull a cell's index below √ε∞.", "check_against_measurements": {"summary": "Against measurements on deposited films, at their measured densities, this method's mean error, and its root-mean-square error in a change, were: Young's modulus 15% high and 31% (9 cases, and 4 with no value); index 31% high and 76% (10 cases, and 7 with no value); dielectric constant κ 4% low and 23% (13 cases, and 1 with no value). Over amorphous materials of all sorts, they were 1% high and 2% for 50 bond lengths, and 1% high and 13% for 53 coordination numbers. The index did no better than predicting no change. No formation energy or thermal conductivity was compared.", "properties": {"Young's modulus": {"bar": "missed, with an error in a change of 31%, against a bar of 22% and 143% for predicting no change", "least_change_taken_as_resolved": "37%"}, "dielectric constant κ": {"bar": "missed, with an error in a change of 23%, against a bar of 15% and 40% for predicting no change", "least_change_taken_as_resolved": "27%"}, "mean bond length": {"bar": "missed, with an error in a change of 2.7% among films, against a bar of 2% and 22% for predicting no change", "least_change_taken_as_resolved": "4%"}, "mean coordination number": {"bar": "missed, with an error in a change of 13% (15% among films), against a bar of 10% and 69% for predicting no change", "least_change_taken_as_resolved": "17%"}}, "failed": {"refractive index": "an error in a change of 76%, against a bar of 3.5% and 18% for predicting no change"}}, "atoms_in_the_cell": {"B": 42, "C": 60}, "density_g_per_cm3": 2.167, "youngs_modulus_gpa": 222.659, "mean_coordination": 3.588, "mean_bond_length_angstrom": 1.582, "formation_energy_ev_per_atom": 0.431, "pressure_gpa": -6.207, "bulk_modulus_gpa": 166.554, "shear_modulus_gpa": 87.167, "hse06_gap_between_levels_at_gamma_ev": 0.671, "failures": ["It gave no response to a field. The electrons didn't reach self-consistency."], "structure_from_the_learned_potential": {"cubic_cell_side_angstrom": 9.655, "positions_angstrom": {"B": [[9.623, 3.326, 3.021], [8.537, 2.605, 0.586], [4.108, 9.533, 3.084], [7.415, 7.94, 0.583], [2.495, 6.557, 4.941], [0.456, 6.745, 6.759], [8.003, 6.84, 8.63], [7.235, 9.576, 4.137], [6.995, 3.248, 4.386], [7.967, 4.617, 6.284], [3.369, 4.916, 9.487], [3.05, 1.668, 9.012], [7.603, 7.037, 3.336], [7.24, 9.344, 7.851], [1.043, 5.827, 1.285], [8.236, 0.868, 0.771], [5.445, 8.276, 2.388], [2.703, 8.759, 2.289], [0.401, 1.799, 8.311], [4.266, 6.093, 5.209], [8.444, 7.491, 1.937], [5.793, 7.258, 7.406], [2.362, 5.334, 7.248], [4.626, 3.098, 5.585], [7.37, 2.085, 1.904], [5.023, 8.484, 9.354], [8.998, 1.848, 4.004], [3.772, 0.269, 1.309], [6.265, 5.374, 5.96], [5.722, 3.735, 0.7], [1.873, 0.806, 6.307], [2.108, 2.145, 4.067], [5.684, 8.062, 5.013], [8.206, 4.997, 0.961], [0.19, 8.519, 1.362], [3.813, 5.557, 1.478], [2.793, 7.248, 9.358], [5.165, 0.172, 6.964], [5.728, 6.264, 9.632], [8.466, 4.591, 2.82], [9.166, 9.322, 5.711], [6.855, 3.619, 8.435]], "C": [[5.875, 7.675, 0.736], [0.055, 4.576, 1.727], [4.371, 2.627, 7.009], [0.484, 9.133, 3.768], [2.381, 9.369, 7.347], [1.165, 8.937, 2.539], [2.716, 1.05, 4.967], [2.704, 2.615, 1.62], [6.084, 0.904, 4.816], [0.187, 3.083, 1.42], [5.512, 6.77, 5.943], [7.994, 2.885, 3.187], [0.704, 5.2, 6.807], [2.977, 0.106, 8.552], [8.782, 0.312, 4.217], [5.021, 9.549, 5.403], [5.727, 8.748, 7.923], [5.888, 2.283, 4.884], [3.461, 4.191, 3.575], [1.535, 1.995, 9.326], [5.21, 0.208, 2.006], [0.663, 2.717, 4.34], [2.917, 5.307, 5.72], [2.225, 7.962, 7.016], [7.482, 1.141, 8.406], [5.355, 1.674, 7.419], [8.901, 7.484, 7.464], [8.444, 8.711, 7.008], [3.837, 7.885, 2.873], [0.746, 1.866, 6.735], [2.508, 6.892, 7.881], [2.518, 5.963, 0.71], [3.41, 2.906, 7.984], [6.596, 6.204, 8.285], [3.846, 0.342, 4.58], [3.722, 1.872, 0.868], [7.339, 3.783, 0.388], [6.803, 4.875, 7.444], [8.709, 1.57, 9.033], [3.737, 4.306, 5.029], [8.412, 9.041, 1.026], [7.13, 4.747, 4.852], [0.123, 7.031, 1.063], [4.864, 5.019, 0.457], [3.528, 6.683, 3.737], [8.457, 6.558, 0.515], [6.619, 8.16, 3.779], [2.904, 3.054, 2.995], [6.48, 2.108, 8.106], [0.755, 8.653, 5.094], [5.931, 1.44, 1.727], [7.747, 5.532, 3.75], [3.665, 5.461, 2.986], [5.109, 2.363, 1.08], [9.519, 4.231, 6.356], [3.416, 8.788, 9.607], [1.44, 2.553, 0.931], [0.401, 2.886, 5.846], [2.955, 4.203, 8.188], [1.532, 7.581, 5.713]]}}, "structure_relaxed_by_dft": {"cubic_cell_side_angstrom": 9.655, "positions_angstrom": {"B": [[9.561, 3.202, 3.046], [8.496, 2.622, 0.599], [4.058, 9.477, 3.135], [7.415, 7.964, 0.568], [2.516, 6.525, 4.952], [0.444, 6.737, 6.73], [7.97, 6.864, 8.594], [7.217, 9.557, 4.09], [6.995, 3.236, 4.405], [8.004, 4.615, 6.26], [3.372, 4.942, 9.469], [3.011, 1.654, 9.047], [7.615, 7.008, 3.311], [7.2, 9.335, 7.784], [1.019, 5.827, 1.169], [8.282, 0.907, 0.83], [5.449, 8.304, 2.391], [2.668, 8.737, 2.288], [0.393, 1.785, 8.35], [4.263, 6.056, 5.241], [8.432, 7.434, 1.893], [5.76, 7.256, 7.4], [2.4, 5.335, 7.247], [4.658, 3.121, 5.633], [7.386, 1.978, 1.983], [5.025, 8.498, 9.376], [8.973, 1.783, 4.042], [3.738, 0.278, 1.316], [6.279, 5.374, 5.952], [5.735, 3.782, 0.694], [1.954, 0.854, 6.335], [2.116, 2.167, 4.117], [5.69, 8.049, 5.009], [8.261, 5.035, 0.829], [0.179, 8.535, 1.353], [3.769, 5.582, 1.468], [2.841, 7.263, 9.335], [5.084, 0.17, 7.003], [5.72, 6.274, 0.004], [8.636, 4.735, 2.868], [9.13, 9.248, 5.675], [6.856, 3.651, 8.393]], "C": [[5.876, 7.695, 0.753], [9.646, 4.646, 1.582], [4.347, 2.653, 7.074], [0.492, 9.103, 3.794], [2.438, 9.377, 7.335], [1.149, 8.912, 2.541], [2.792, 1.135, 5.016], [2.69, 2.615, 1.658], [6.098, 0.911, 4.793], [0.161, 3.079, 1.477], [5.501, 6.766, 5.933], [7.972, 2.781, 3.241], [0.755, 5.201, 6.863], [3.0, 0.109, 8.555], [8.76, 0.258, 4.222], [5.045, 9.534, 5.426], [5.679, 8.735, 7.943], [5.879, 2.283, 4.902], [3.521, 4.181, 3.595], [1.52, 1.986, 9.382], [5.17, 0.227, 2.0], [0.648, 2.694, 4.361], [2.895, 5.278, 5.716], [2.265, 7.963, 7.013], [7.468, 1.136, 8.297], [5.324, 1.663, 7.425], [8.848, 7.454, 7.401], [8.361, 8.672, 6.928], [3.831, 7.879, 2.868], [0.778, 1.874, 6.777], [2.574, 6.896, 7.868], [2.496, 5.947, 0.664], [3.36, 2.86, 8.014], [6.555, 6.212, 8.292], [3.888, 0.365, 4.597], [3.718, 1.924, 0.898], [7.34, 3.824, 0.334], [6.771, 4.891, 7.426], [8.679, 1.518, 9.041], [3.824, 4.318, 5.048], [8.413, 9.067, 0.964], [7.185, 4.729, 4.873], [0.136, 7.073, 0.981], [4.843, 5.052, 0.458], [3.532, 6.665, 3.715], [8.447, 6.619, 0.468], [6.59, 8.143, 3.732], [2.903, 3.073, 3.033], [6.531, 2.129, 7.995], [0.783, 8.656, 5.109], [5.903, 1.461, 1.767], [7.823, 5.549, 3.761], [3.656, 5.452, 2.971], [5.123, 2.411, 1.115], [9.532, 4.246, 6.404], [3.415, 8.778, 9.606], [1.421, 2.567, 0.972], [0.387, 2.891, 5.896], [2.97, 4.207, 8.194], [1.553, 7.564, 5.721]]}}, "run_times": ["melt and quenches on learned NEPs in LAMMPS, and an anneal on PET-MAD-S 1.6, 6 runs (98 to 102 atoms): 4,723 to 5,412 s each on 4 vCPUs (AMD EPYC).", "r²SCAN+rVV10 relaxation in VASP, 6 runs (98 to 102 atoms): 509 to 1,732 s each on 16 vCPUs (AMD EPYC, Intel Xeon).", "r²SCAN response to a field in VASP, 3 runs (98 to 102 atoms): 1,133 to 1,661 s each on 16 vCPUs (AMD EPYC, Intel Xeon).", "r²SCAN+rVV10 force constants in VASP (98 atoms): 579 s on 16 vCPUs (AMD EPYC).", "r²SCAN+rVV10 elastic constants in VASP, 6 runs (98 to 102 atoms): 731 to 1,319 s each on 16 vCPUs (AMD EPYC, Intel Xeon).", "HSE06 levels in VASP, 4 runs (98 to 102 atoms): 34 to 91 s each on 16 vCPUs (AMD EPYC, Intel Xeon).", "r²SCAN optical spectrum in VASP, 4 runs (98 to 102 atoms): 212 to 315 s each on 16 vCPUs (AMD EPYC).", "r²SCAN+rVV10 force constants in VASP, with no result, 2 runs: 386 to 738 s each on 16 vCPUs (AMD EPYC).", "r²SCAN response to a field in VASP, with no result: 3,418 s on 16 vCPUs (AMD EPYC)."]}